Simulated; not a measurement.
{"formula": "Na3V(BO3)(PO4)", "space_group": "P2_1/m", "property": "band gap", "method": {"name": "HSE06, without phonons or spin–orbit coupling", "program": "dft", "known_error": "In our tests on seven magnetic oxides of Ti or V, HSE06's gap was 0.9 to 2.2 eV wider than the measured one."}, "notes": ["The least direct gap is taken within one spin.", "HSE06's band edges were sought on its k-mesh, at points where the ground state's bands lie at or near their edges, and where its own levels pointed to a narrower gap. So a place that symmetry doesn't fix is usually taken from those bands, and is only rough.", "Excitations within a partly filled d shell can absorb light far below this gap.", "Coordinates of k are in the reciprocal axes of the conventional cell.", "The remaining notes are on the crystal's structure and ground state.", "r²SCAN+U can choose the wrong magnetic order, or give one to a crystal that really has none."], "caution": "The crystal's structure or ground state is in some doubt; see the notes after the results.", "structure": {"cell": {"a": 5.227, "b": 6.496, "c": 8.885, "beta": 91.22}, "sites": [["Na", "2e", 0.2364, 0.25, 0.0738], ["Na", "4f", 0.25, 0.5032, 0.7467], ["V", "2e", 0.7799, 0.25, 0.6661], ["B", "2e", 0.7282, 0.25, 0.9347], ["P", "2e", 0.2811, 0.25, 0.4209], ["O", "2e", 0.128, 0.25, 0.5663], ["O", "2e", 0.5307, 0.25, 0.8228], ["O", "2e", 0.57, 0.25, 0.4578], ["O", "2e", 0.6848, 0.25, 0.0823], ["O", "2e", 0.9663, 0.25, 0.8687], ["O", "4f", 0.2083, 0.0616, 0.3227]], "relaxed_in": "r²SCAN+U (U = 1 eV on V)", "starting_structure": "a calculated one from the Materials Project"}, "values": {"band_gap_eV": 3.25, "gap_type": "indirect", "valence_top_at": "zone-boundary point k = (0, 0, 0.5)", "conduction_bottom_at": "near k = (0.03, 0.43, −0.28)", "least_direct_gap_eV": 3.36, "least_direct_gap_at": "zone-boundary point k = (0, 0, 0.5)", "sizes_of_the_largest_moments_within_atomic_spheres_μB": {"V": 1.52}}, "ground_state": {"method": "r²SCAN+U", "program": "dft", "energy_above_hull_meV_per_atom": 20, "band_gap_eV": 1.67, "magnetic_order": "ferromagnetic", "kind_of_order_is_decided_in_this_method": false}, "notes_on_the_results": {"notes": ["Both edges belong to the majority spin.", "The remaining notes are on the crystal's structure and ground state.", "The magnetic order is undecided, since the lowest states are too close to rank with confidence.", "The gap depends on the order: in r²SCAN+U and on the same k-points, another state, with opposed spins and no net moment, has a gap that is 0.13 eV wider."]}, "run_times": {"this_property": ["HSE06 single point with band energies (26 atoms, 24 k-points, bands at 5 k-points, spin-polarised): 36 s on 16 vCPUs (AMD EPYC)."]}}